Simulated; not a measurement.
{"series": "H on O's site in different crystals", "what_changes": "the host, in order of its band gap", "about": "These values are gathered from the members' own records, and the series may have further members that aren't given here. A pair of members is compared in the methods that have both. The methods disagree on it if two put it in opposite orders, each by more than any stated margin, and it's otherwise too close to tell if one is within that margin. Signs are counted likewise. A percentage is null where the mean size is within the margin. Agreement between methods doesn't show that they're right.", "quantities": [{"quantity": "the donor level, at which it stops being positive, in eV below the conduction-band bottom", "methods_and_checks": ["Each member is one guest atom in a supercell at one k-point, corrected for the cell's size, and usually by a larger cell in r²SCAN, which in narrow gaps has four. With VASP its structures were searched for in PBEsol and relaxed in r²SCAN, with rVV10 where that is named. The hybrids HSE06 and DD-RSH-CAM, in our DFT code, start mainly from those and from each other's, and r²SCAN's levels are set against HSE06's band edges, so the three aren't independent. Spin–orbit coupling is left out. Where an element has several sites, members may be on different ones. A value that isn't settled is left out, and the members' own records have further doubts. On 104 measured levels r²SCAN was 14% of the gap off on average, which passed our mark. It missed on 3d metals on a site and in Ge. On 105 measured levels HSE06 was 13% of the gap off on average, which passed our mark. It missed on 3d metals on a site, on interstitials and in Ge. On 98 measured levels DD-RSH-CAM was 16% of the gap off on average, which passed our mark. It missed on 3d metals on a site, on interstitials, in Ge, on single acceptors, on interstitial hydrogen and on 3d metals. The tests of the method as it's run here weren't blind: the calculation, and our rules for which values count, were refined after results on those cases had been seen, though nothing was fitted to them. In earlier blind tests against measurement, all three passed our mark on hydrogen and missed it on single donors, and r²SCAN passed it on 3d metals and missed it on single acceptors. A level in the gap is never negative, so the tally of signs says nothing here."], "members": [{"member": "SnO (P4/nmm)", "note": "A hydrogen-like model gives it in each method.", "r²SCAN+rVV10": 0.01, "HSE06": 0.01, "DD-RSH-CAM": 0.01}, {"member": "NbO2 (I4_1/a)", "note": "It isn't settled in r²SCAN.", "HSE06": 0.35, "DD-RSH-CAM": 0.39}, {"member": "Cu2O (Pn-3m)", "note": "It isn't settled in DD-RSH-CAM.", "r²SCAN": 0.9, "HSE06": 0.72}, {"member": "ZnO (P6_3mc)", "note": "A hydrogen-like model gives it in each method.", "r²SCAN": 0.03, "HSE06": 0.03, "DD-RSH-CAM": 0.03}, {"member": "In2O3 (Ia-3)", "note": "A hydrogen-like model gives it in each method.", "r²SCAN": 0.03, "HSE06": 0.03, "DD-RSH-CAM": 0.03}, {"member": "SnO2 (P4_2/mnm)", "note": "A hydrogen-like model gives it in each method.", "r²SCAN": 0.02, "HSE06": 0.03, "DD-RSH-CAM": 0.03}, {"member": "ZnInGaO4 (R3m)", "note": "A hydrogen-like model gives it in each method.", "r²SCAN": 0.03, "HSE06": 0.03, "DD-RSH-CAM": 0.03}, {"member": "Zn2SnO4 (P4_122)", "note": "A hydrogen-like model gives it in each method.", "r²SCAN": 0.03, "HSE06": 0.03, "DD-RSH-CAM": 0.03}, {"member": "PbTiO3 (P4mm)", "note": "It rests on a trapped carrier's orbital in r²SCAN.", "r²SCAN": 0.46, "HSE06": 0.77, "DD-RSH-CAM": 1.5}, {"member": "WO3 (P2_1/c)", "note": "A hydrogen-like model gives it in r²SCAN. A spread carrier makes it less sure in HSE06 and DD-RSH-CAM.", "r²SCAN": 0.01, "HSE06": 0.33, "DD-RSH-CAM": 0.6}, {"member": "TiO2 (P4_2/mnm)", "note": "It rests on a trapped carrier's orbital in r²SCAN.", "r²SCAN": 0.18, "HSE06": 0.31, "DD-RSH-CAM": 0.8}, {"member": "BaTiO3 (P4mm)", "note": "It rests on a trapped carrier's orbital in r²SCAN. The host is probably unstable at 0 K.", "r²SCAN": 0.09, "HSE06": 0.23, "DD-RSH-CAM": 1.0}, {"member": "CeO2 (Fm-3m)", "note": "None is counted, though there may be one, in r²SCAN. It isn't settled in HSE06 and DD-RSH-CAM."}, {"member": "SrTiO3 (Pm-3m)", "note": "A hydrogen-like model gives it in r²SCAN and HSE06. The host is probably unstable at 0 K.", "r²SCAN": 0.0, "HSE06": 0.0, "DD-RSH-CAM": 0.33}, {"member": "GeO2 (P4_2/mnm)", "note": "A hydrogen-like model gives it in HSE06 and DD-RSH-CAM. It isn't settled in r²SCAN.", "HSE06": 0.02, "DD-RSH-CAM": 0.02}, {"member": "TiO2 (I4_1/amd)", "note": "A hydrogen-like model gives it in each method.", "r²SCAN": 0.0, "HSE06": 0.0, "DD-RSH-CAM": 0.0}, {"member": "MgZnO2 (Pmc2_1)", "note": "A hydrogen-like model gives it in each method.", "r²SCAN": 0.08, "HSE06": 0.08, "DD-RSH-CAM": 0.08}, {"member": "BaTiO3 (R3m)", "note": "None is counted, though there may be one, in r²SCAN. It isn't settled in HSE06 and DD-RSH-CAM."}, {"member": "Pb2ZrTiO6 (R3m)", "note": "It rests on a trapped carrier's orbital in r²SCAN.", "r²SCAN": 0.65, "HSE06": 0.84, "DD-RSH-CAM": 1.28}, {"member": "Ga2O3 (C2/m)", "note": "It is (+1/−1) in r²SCAN. It isn't settled in HSE06 and DD-RSH-CAM.", "r²SCAN": 0.06}, {"member": "Nb2O5 (C2/c)", "note": "It rests on a trapped carrier's orbital in r²SCAN.", "r²SCAN": 0.5, "HSE06": 0.41, "DD-RSH-CAM": 0.71}, {"member": "PbZrO3 (Pbam)", "note": "It is (+1/−1) in r²SCAN and HSE06. It isn't settled in DD-RSH-CAM. The host is probably unstable at 0 K.", "r²SCAN": 0.52, "HSE06": 0.61}, {"member": "TeO2 (P4_12_12)", "note": "It is (+1/−1) in each method.", "r²SCAN": 1.25, "HSE06": 1.38, "DD-RSH-CAM": 1.73}, {"member": "Ga2O3 (R-3c)", "note": "A hydrogen-like model gives it in each method.", "r²SCAN": 0.02, "HSE06": 0.02, "DD-RSH-CAM": 0.02}, {"member": "Ta2O5 (C2/c)", "note": "It rests on a trapped carrier's orbital in r²SCAN.", "r²SCAN": 0.54, "HSE06": 0.34, "DD-RSH-CAM": 0.66}, {"member": "LiNbO3 (R3c)", "note": "It rests on a trapped carrier's orbital in r²SCAN.", "r²SCAN": 0.84, "HSE06": 0.75, "DD-RSH-CAM": 1.2}, {"member": "ZrO2 (P2_1/c)", "note": "It rests on a trapped carrier's orbital in r²SCAN.", "r²SCAN": 0.59, "HSE06": 0.39, "DD-RSH-CAM": 0.73}, {"member": "HfZrO4 (Cmmm)", "note": "It rests on a trapped carrier's orbital in r²SCAN. It isn't settled in HSE06.", "r²SCAN": 0.82, "DD-RSH-CAM": 0.9}, {"member": "GeO2 (P3_121)", "r²SCAN": 1.23, "HSE06": 1.1, "DD-RSH-CAM": 1.95}, {"member": "La2O3 (P-3m1)", "note": "A spread carrier makes it less sure in HSE06 and DD-RSH-CAM. It isn't settled in r²SCAN.", "HSE06": 0.37, "DD-RSH-CAM": 0.67}, {"member": "HfZrO4 (P-1)", "note": "It rests on a trapped carrier's orbital in r²SCAN.", "r²SCAN": 0.6, "HSE06": 0.33, "DD-RSH-CAM": 0.71}, {"member": "LiTaO3 (R3c)", "note": "It rests on a trapped carrier's orbital in r²SCAN.", "r²SCAN": 0.7, "HSE06": 0.43, "DD-RSH-CAM": 0.82}, {"member": "ZrO2 (Pca2_1)", "note": "It is (+1/−1) in HSE06 and DD-RSH-CAM. It rests on a trapped carrier's orbital in r²SCAN.", "r²SCAN": 0.76, "HSE06": 0.62, "DD-RSH-CAM": 0.91}, {"member": "Sc2O3 (Ia-3)", "r²SCAN": 0.78, "HSE06": 0.59, "DD-RSH-CAM": 1.19}, {"member": "Dy2O3 (Ia-3)", "note": "It is (+1/−1) in HSE06 and DD-RSH-CAM. It isn't settled in r²SCAN.", "HSE06": 0.64, "DD-RSH-CAM": 0.98}, {"member": "HfZrO4 (P2_1)", "note": "It is (+1/−1) in HSE06.", "r²SCAN": 0.87, "HSE06": 0.77, "DD-RSH-CAM": 1.06}, {"member": "HfO2 (P2_1/c)", "note": "It rests on a trapped carrier's orbital in r²SCAN.", "r²SCAN": 0.66, "HSE06": 0.44, "DD-RSH-CAM": 0.79}, {"member": "ZrO2 (P4_2/nmc)", "note": "It is (+1/−1) in each method.", "r²SCAN": 0.63, "HSE06": 0.62, "DD-RSH-CAM": 0.93}, {"member": "Y2O3 (Ia-3)", "note": "It is (+1/−1) in HSE06 and DD-RSH-CAM. It isn't settled in r²SCAN.", "HSE06": 0.73, "DD-RSH-CAM": 1.11}, {"member": "HfO2 (Pca2_1)", "note": "It is (+1/−1) in each method.", "r²SCAN": 1.19, "HSE06": 1.13, "DD-RSH-CAM": 1.47}, {"member": "ZrSiO4 (I4_1/amd)", "note": "It is (+1/−1) in r²SCAN and HSE06.", "r²SCAN": 1.09, "HSE06": 1.04, "DD-RSH-CAM": 1.54}, {"member": "HfO2 (P4_2/nmc)", "note": "None is counted, though there may be one, in each method."}, {"member": "YOF (R-3m)", "note": "It is (+1/−1) in each method.", "r²SCAN": 1.03, "HSE06": 0.99, "DD-RSH-CAM": 1.62}, {"member": "Si2ON2 (Cmc2_1)", "note": "It is (+1/−1) in r²SCAN and HSE06.", "r²SCAN": 2.84, "HSE06": 2.86, "DD-RSH-CAM": 3.27}, {"member": "MgO (Fm-3m)", "note": "It is (+1/−1) in DD-RSH-CAM. It isn't settled in r²SCAN and HSE06.", "DD-RSH-CAM": 0.59}, {"member": "HfSiO4 (I4_1/amd)", "note": "It is (+1/−1) in each method.", "r²SCAN": 1.7, "HSE06": 1.67, "DD-RSH-CAM": 2.13}, {"member": "MgAl2O4 (Fd-3m)", "note": "It is (+1/−1) in r²SCAN. It isn't settled in HSE06 and DD-RSH-CAM.", "r²SCAN": 0.53}, {"member": "SiO2 (P3_221)", "r²SCAN": 2.88, "HSE06": 2.84, "DD-RSH-CAM": 3.88}, {"member": "Al2O3 (R-3c)", "note": "It is (+1/−1) in HSE06.", "r²SCAN": 1.07, "HSE06": 1.13, "DD-RSH-CAM": 1.63}, {"member": "BeO (P6_3mc)", "note": "It is (+1/−1) in each method.", "r²SCAN": 2.35, "HSE06": 2.49, "DD-RSH-CAM": 3.03}], "agreement": {"margin": 0.05, "all methods": {"on_each_member's_sign": {"agree": 33, "disagree": 0, "too_close_to_tell": 11}, "on_each_pair's_order": {"agree": 749, "disagree": 52, "too_close_to_tell": 125}}, "DD-RSH-CAM against HSE06": {"on_each_member's_sign": {"agree": 31, "disagree": 0, "too_close_to_tell": 10}, "on_each_pair's_order": {"agree": 697, "disagree": 22, "too_close_to_tell": 101}, "mean_difference": 0.335, "mean_absolute_difference_as_percent_of_the_mean_size": 50.5, "mean_absolute_difference_in_changes_between_members_as_percent_of_their_mean_size": 39.1}, "r²SCAN against HSE06": {"on_each_member's_sign": {"agree": 28, "disagree": 0, "too_close_to_tell": 9}, "on_each_pair's_order": {"agree": 557, "disagree": 22, "too_close_to_tell": 87}, "mean_difference": 0.0208, "mean_absolute_difference_as_percent_of_the_mean_size": 14.6, "mean_absolute_difference_in_changes_between_members_as_percent_of_their_mean_size": 20.8}}}, {"quantity": "the acceptor level, at which it turns negative, in eV above the valence-band top", "methods_and_checks": ["Each member is one guest atom in a supercell at one k-point, corrected for the cell's size, and usually by a larger cell in r²SCAN, which in narrow gaps has four. With VASP its structures were searched for in PBEsol and relaxed in r²SCAN, with rVV10 where that is named. The hybrids HSE06 and DD-RSH-CAM, in our DFT code, start mainly from those and from each other's, and r²SCAN's levels are set against HSE06's band edges, so the three aren't independent. Spin–orbit coupling is left out. Where an element has several sites, members may be on different ones. A value that isn't settled is left out, and the members' own records have further doubts. On 104 measured levels r²SCAN was 14% of the gap off on average, which passed our mark. It missed on 3d metals on a site and in Ge. On 105 measured levels HSE06 was 13% of the gap off on average, which passed our mark. It missed on 3d metals on a site, on interstitials and in Ge. On 98 measured levels DD-RSH-CAM was 16% of the gap off on average, which passed our mark. It missed on 3d metals on a site, on interstitials, in Ge, on single acceptors, on interstitial hydrogen and on 3d metals. The tests of the method as it's run here weren't blind: the calculation, and our rules for which values count, were refined after results on those cases had been seen, though nothing was fitted to them. In earlier blind tests against measurement, all three passed our mark on hydrogen and missed it on single donors, and r²SCAN passed it on 3d metals and missed it on single acceptors. A level in the gap is never negative, so the tally of signs says nothing here."], "members": [{"member": "SnO (P4/nmm)", "note": "None is counted, though there may be one, in each method."}, {"member": "NbO2 (I4_1/a)", "note": "None is counted, though there may be one, in r²SCAN.", "HSE06": 1.35, "DD-RSH-CAM": 1.34}, {"member": "Cu2O (Pn-3m)", "note": "It isn't settled in DD-RSH-CAM.", "r²SCAN": 1.65, "HSE06": 1.49}, {"member": "ZnO (P6_3mc)", "note": "None was found in each method."}, {"member": "In2O3 (Ia-3)", "note": "None is counted, though there may be one, in each method."}, {"member": "SnO2 (P4_2/mnm)", "note": "None is counted, though there may be one, in each method."}, {"member": "ZnInGaO4 (R3m)", "note": "None is counted, though there may be one, in each method."}, {"member": "Zn2SnO4 (P4_122)", "note": "None is counted, though there may be one, in each method."}, {"member": "PbTiO3 (P4mm)", "note": "None is counted, though there may be one, in each method."}, {"member": "WO3 (P2_1/c)", "note": "None is counted, though there may be one, in each method."}, {"member": "TiO2 (P4_2/mnm)", "note": "None is counted, though there may be one, in each method."}, {"member": "BaTiO3 (P4mm)", "note": "None is counted, though there may be one, in each method. The host is probably unstable at 0 K."}, {"member": "CeO2 (Fm-3m)", "note": "None is counted, though there may be one, in r²SCAN. It isn't settled in HSE06 and DD-RSH-CAM."}, {"member": "SrTiO3 (Pm-3m)", "note": "None is counted, though there may be one, in each method. The host is probably unstable at 0 K."}, {"member": "GeO2 (P4_2/mnm)", "note": "None is counted, though there may be one, in each method."}, {"member": "TiO2 (I4_1/amd)", "note": "None is counted, though there may be one, in each method."}, {"member": "MgZnO2 (Pmc2_1)", "note": "None was found in each method."}, {"member": "BaTiO3 (R3m)", "note": "None is counted, though there may be one, in r²SCAN. It isn't settled in HSE06 and DD-RSH-CAM."}, {"member": "Pb2ZrTiO6 (R3m)", "note": "It isn't settled in r²SCAN.", "HSE06": 3.82, "DD-RSH-CAM": 4.19}, {"member": "Ga2O3 (C2/m)", "note": "It is (+1/−1) in r²SCAN. None is counted, though there may be one, in HSE06. It isn't settled in DD-RSH-CAM.", "r²SCAN": 4.14}, {"member": "Nb2O5 (C2/c)", "note": "None is counted, though there may be one, in each method."}, {"member": "PbZrO3 (Pbam)", "note": "It is (+1/−1) in r²SCAN and HSE06. It isn't settled in DD-RSH-CAM. The host is probably unstable at 0 K.", "r²SCAN": 3.33, "HSE06": 3.32}, {"member": "TeO2 (P4_12_12)", "note": "It is (+1/−1) in each method.", "r²SCAN": 2.92, "HSE06": 2.82, "DD-RSH-CAM": 3.24}, {"member": "Ga2O3 (R-3c)", "note": "None was found in each method."}, {"member": "Ta2O5 (C2/c)", "note": "None is counted, though there may be one, in each method."}, {"member": "La2O3 (Ia-3)", "note": "None is counted, though there may be one, in r²SCAN. It isn't settled in HSE06 and DD-RSH-CAM."}, {"member": "LiNbO3 (R3c)", "note": "None is counted, though there may be one, in each method."}, {"member": "ZrO2 (P2_1/c)", "note": "It isn't settled in r²SCAN.", "HSE06": 5.12, "DD-RSH-CAM": 5.85}, {"member": "HfZrO4 (Cmmm)", "note": "None is counted, though there may be one, in r²SCAN and DD-RSH-CAM. It isn't settled in HSE06."}, {"member": "GeO2 (P3_121)", "r²SCAN": 4.53, "HSE06": 4.64, "DD-RSH-CAM": 6.57}, {"member": "La2O3 (P-3m1)", "note": "None is counted, though there may be one, in each method."}, {"member": "HfZrO4 (P-1)", "note": "It isn't settled in r²SCAN.", "HSE06": 5.2, "DD-RSH-CAM": 5.97}, {"member": "LiTaO3 (R3c)", "note": "None is counted, though there may be one, in each method."}, {"member": "LaAlO3 (R-3c)", "note": "None is counted, though there may be one, in each method."}, {"member": "ZrO2 (Pca2_1)", "note": "It is (+1/−1) in HSE06 and DD-RSH-CAM. It rests on a trapped carrier's orbital in r²SCAN.", "r²SCAN": 4.81, "HSE06": 4.9, "DD-RSH-CAM": 5.57}, {"member": "Sc2O3 (Ia-3)", "r²SCAN": 5.21, "HSE06": 5.43, "DD-RSH-CAM": 6.41}, {"member": "Dy2O3 (Ia-3)", "note": "It is (+1/−1) in HSE06 and DD-RSH-CAM. It isn't settled in r²SCAN.", "HSE06": 4.83, "DD-RSH-CAM": 5.75}, {"member": "HfZrO4 (P2_1)", "note": "It is (+1/−1) in HSE06.", "r²SCAN": 4.84, "HSE06": 4.97, "DD-RSH-CAM": 5.66}, {"member": "HfO2 (P2_1/c)", "note": "It isn't settled in r²SCAN.", "HSE06": 5.43, "DD-RSH-CAM": 6.18}, {"member": "ZrO2 (P4_2/nmc)", "note": "It is (+1/−1) in each method.", "r²SCAN": 5.07, "HSE06": 5.09, "DD-RSH-CAM": 5.71}, {"member": "Y2O3 (Ia-3)", "note": "It is (+1/−1) in HSE06 and DD-RSH-CAM. It isn't settled in r²SCAN.", "HSE06": 4.92, "DD-RSH-CAM": 5.97}, {"member": "HfO2 (Pca2_1)", "note": "It is (+1/−1) in each method.", "r²SCAN": 4.9, "HSE06": 4.96, "DD-RSH-CAM": 5.66}, {"member": "ZrSiO4 (I4_1/amd)", "note": "It is (+1/−1) in r²SCAN and HSE06. It isn't settled in DD-RSH-CAM.", "r²SCAN": 5.36, "HSE06": 5.42}, {"member": "HfO2 (P4_2/nmc)", "note": "None is counted, though there may be one, in each method."}, {"member": "YOF (R-3m)", "note": "It is (+1/−1) in each method.", "r²SCAN": 5.61, "HSE06": 5.65, "DD-RSH-CAM": 6.9}, {"member": "Si2ON2 (Cmc2_1)", "note": "It is (+1/−1) in r²SCAN and HSE06.", "r²SCAN": 3.77, "HSE06": 3.73, "DD-RSH-CAM": 4.93}, {"member": "MgO (Fm-3m)", "note": "It is (+1/−1) in DD-RSH-CAM. None is counted, though there may be one, in r²SCAN and HSE06.", "DD-RSH-CAM": 7.94}, {"member": "HfSiO4 (I4_1/amd)", "note": "It is (+1/−1) in each method.", "r²SCAN": 5.54, "HSE06": 5.58, "DD-RSH-CAM": 6.76}, {"member": "MgAl2O4 (Fd-3m)", "note": "It is (+1/−1) in r²SCAN. It isn't settled in HSE06 and DD-RSH-CAM.", "r²SCAN": 6.66}, {"member": "SiO2 (P3_221)", "r²SCAN": 5.36, "HSE06": 5.26, "DD-RSH-CAM": 7.55}, {"member": "Al2O3 (R-3c)", "note": "It is (+1/−1) in HSE06.", "r²SCAN": 7.16, "HSE06": 6.99, "DD-RSH-CAM": 8.43}, {"member": "BeO (P6_3mc)", "note": "It is (+1/−1) in each method.", "r²SCAN": 7.22, "HSE06": 7.07, "DD-RSH-CAM": 8.63}], "agreement": {"margin": 0.05, "all methods": {"on_each_member's_sign": {"agree": 23, "disagree": 0}, "on_each_pair's_order": {"agree": 199, "disagree": 20, "too_close_to_tell": 13}}, "DD-RSH-CAM against HSE06": {"on_each_member's_sign": {"agree": 20, "disagree": 0}, "on_each_pair's_order": {"agree": 160, "disagree": 20, "too_close_to_tell": 10}, "mean_difference": 0.976, "mean_absolute_difference_as_percent_of_the_mean_size": 20.0, "mean_absolute_difference_in_changes_between_members_as_percent_of_their_mean_size": 45.9}, "r²SCAN against HSE06": {"on_each_member's_sign": {"agree": 16, "disagree": 0}, "on_each_pair's_order": {"agree": 115, "disagree": 1, "too_close_to_tell": 4}, "mean_difference": -0.0025, "mean_absolute_difference_as_percent_of_the_mean_size": 1.9, "mean_absolute_difference_in_changes_between_members_as_percent_of_their_mean_size": 8.4}}}, {"quantity": "formation energy from the elements at 0 K, with the Fermi level in mid-gap, in eV", "methods_and_checks": ["The guest comes from its element at 0 K, and any atom that it replaces returns to its own, so no compound limits their chemical potentials. The Fermi level is in the middle of HSE06's gap, and each method has its own lowest charge there. The elements have r²SCAN's structures and magnetic orders in each method, but for weak moments and moves worth under 0.05 eV, and any change that r²SCAN found in a larger supercell is added in each. Unless it's noted otherwise, the r²SCAN and rev-vdW-DF2 values are VASP's, shifted by our DFT code's difference from it on single points in r²SCAN. The HSE06 value comes from the same code and supercells as its levels, with no dispersion forces. The rev-vdW-DF2 value comes from single points in VASP on r²SCAN's structures and spins, at each charge within 0.5 eV of the lowest in r²SCAN. HSE06's and rev-vdW-DF2's formation energies haven't been checked against measurements."], "members": [{"member": "SnO (P4/nmm)", "r²SCAN+rVV10": 3.96, "HSE06": 3.61, "rev-vdW-DF2": 3.79}, {"member": "NbO2 (I4_1/a)", "note": "The shift of VASP's values is 0.23 eV upwards.", "r²SCAN": 4.42, "HSE06": 4.37, "rev-vdW-DF2": 4.39}, {"member": "Cu2O (Pn-3m)", "r²SCAN": 2.82, "HSE06": 2.87, "rev-vdW-DF2": 2.73}, {"member": "ZnO (P6_3mc)", "r²SCAN": 2.96, "HSE06": 2.71, "rev-vdW-DF2": 2.82}, {"member": "In2O3 (Ia-3)", "r²SCAN": 2.21, "HSE06": 1.98, "rev-vdW-DF2": 2.13}, {"member": "SnO2 (P4_2/mnm)", "r²SCAN": 2.68, "HSE06": 2.51, "rev-vdW-DF2": 2.56}, {"member": "ZnInGaO4 (R3m)", "r²SCAN": 2.31, "HSE06": 2.13, "rev-vdW-DF2": 2.22}, {"member": "Zn2SnO4 (P4_122)", "r²SCAN": 2.62, "HSE06": 2.43, "rev-vdW-DF2": 2.52}, {"member": "PbTiO3 (P4mm)", "r²SCAN": 3.74, "HSE06": 3.49, "rev-vdW-DF2": 3.82}, {"member": "WO3 (P2_1/c)", "r²SCAN": 2.32, "HSE06": 2.13, "rev-vdW-DF2": 2.28}, {"member": "TiO2 (P4_2/mnm)", "r²SCAN": 3.1, "HSE06": 2.75, "rev-vdW-DF2": 3.13}, {"member": "BaTiO3 (P4mm)", "note": "The host is probably unstable at 0 K.", "r²SCAN": 2.93, "HSE06": 2.65, "rev-vdW-DF2": 3.0}, {"member": "CeO2 (Fm-3m)", "note": "The shift of VASP's values is 0.20 eV downwards.", "r²SCAN": 1.33, "HSE06": 0.38, "rev-vdW-DF2": 1.9}, {"member": "SrTiO3 (Pm-3m)", "note": "The host is probably unstable at 0 K.", "r²SCAN": 2.79, "HSE06": 2.54, "rev-vdW-DF2": 2.84}, {"member": "GeO2 (P4_2/mnm)", "r²SCAN": 3.37, "HSE06": 3.21, "rev-vdW-DF2": 3.15}, {"member": "TiO2 (I4_1/amd)", "r²SCAN": 2.64, "HSE06": 2.33, "rev-vdW-DF2": 2.63}, {"member": "MgZnO2 (Pmc2_1)", "r²SCAN": 3.53, "HSE06": 3.32, "rev-vdW-DF2": 3.43}, {"member": "BaTiO3 (R3m)", "r²SCAN": 2.96, "HSE06": 2.79, "rev-vdW-DF2": 3.03}, {"member": "Pb2ZrTiO6 (R3m)", "r²SCAN": 3.54, "HSE06": 3.3, "rev-vdW-DF2": 3.55}, {"member": "Ga2O3 (C2/m)", "r²SCAN": 3.17, "HSE06": 2.97, "rev-vdW-DF2": 3.07}, {"member": "Nb2O5 (C2/c)", "r²SCAN": 2.9, "HSE06": 2.68, "rev-vdW-DF2": 3.0}, {"member": "PbZrO3 (Pbam)", "note": "The host is probably unstable at 0 K.", "r²SCAN": 3.66, "HSE06": 3.45, "rev-vdW-DF2": 3.69}, {"member": "TeO2 (P4_12_12)", "r²SCAN": 2.51, "HSE06": 2.45, "rev-vdW-DF2": 2.48}, {"member": "Ga2O3 (R-3c)", "r²SCAN": 3.16, "HSE06": 2.96, "rev-vdW-DF2": 3.05}, {"member": "Ta2O5 (C2/c)", "r²SCAN": 3.33, "HSE06": 3.07, "rev-vdW-DF2": 3.35}, {"member": "La2O3 (Ia-3)", "r²SCAN": 3.7, "HSE06": 3.44, "rev-vdW-DF2": 3.85}, {"member": "LiNbO3 (R3c)", "r²SCAN": 1.98, "HSE06": 1.6, "rev-vdW-DF2": 2.21}, {"member": "ZrO2 (P2_1/c)", "r²SCAN": 3.67, "HSE06": 3.46, "rev-vdW-DF2": 3.74}, {"member": "HfZrO4 (Cmmm)", "r²SCAN": 4.17, "rev-vdW-DF2": 4.18}, {"member": "La2O3 (P-3m1)", "r²SCAN": 3.68, "HSE06": 3.35, "rev-vdW-DF2": 3.84}, {"member": "HfZrO4 (P-1)", "r²SCAN": 3.83, "HSE06": 3.59, "rev-vdW-DF2": 3.85}, {"member": "LiTaO3 (R3c)", "r²SCAN": 3.51, "HSE06": 3.24, "rev-vdW-DF2": 3.5}, {"member": "LaAlO3 (R-3c)", "r²SCAN": 3.98, "HSE06": 3.83, "rev-vdW-DF2": 4.02}, {"member": "ZrO2 (Pca2_1)", "r²SCAN": 3.87, "HSE06": 3.63, "rev-vdW-DF2": 3.94}, {"member": "Sc2O3 (Ia-3)", "r²SCAN": 4.18, "HSE06": 3.88, "rev-vdW-DF2": 4.24}, {"member": "Dy2O3 (Ia-3)", "r²SCAN": 3.99, "rev-vdW-DF2": 4.05}, {"member": "HfZrO4 (P2_1)", "r²SCAN": 4.03, "HSE06": 3.77, "rev-vdW-DF2": 4.05}, {"member": "HfO2 (P2_1/c)", "note": "The shift of VASP's values is 0.20 eV downwards.", "r²SCAN": 4.07, "HSE06": 3.8, "rev-vdW-DF2": 4.05}, {"member": "ZrO2 (P4_2/nmc)", "r²SCAN": 2.72, "HSE06": 2.3, "rev-vdW-DF2": 2.99}, {"member": "Y2O3 (Ia-3)", "r²SCAN": 4.12, "HSE06": 3.86, "rev-vdW-DF2": 4.18}, {"member": "HfO2 (Pca2_1)", "r²SCAN": 4.44, "HSE06": 4.16, "rev-vdW-DF2": 4.43}, {"member": "ZrSiO4 (I4_1/amd)", "r²SCAN": 4.58, "HSE06": 4.38, "rev-vdW-DF2": 4.54}, {"member": "HfO2 (P4_2/nmc)", "note": "The charge in mid-gap is +3 in r²SCAN, +3 in HSE06, +1 in rev-vdW-DF2. The shift of VASP's values is 0.26 eV downwards.", "r²SCAN": 3.71, "HSE06": 3.16, "rev-vdW-DF2": 3.76}, {"member": "YOF (R-3m)", "r²SCAN": 4.15, "HSE06": 3.88, "rev-vdW-DF2": 4.2}, {"member": "Si2ON2 (Cmc2_1)", "r²SCAN": 6.41, "HSE06": 6.37, "rev-vdW-DF2": 6.25}, {"member": "MgO (Fm-3m)", "r²SCAN": 5.03, "HSE06": 4.82, "rev-vdW-DF2": 4.96}, {"member": "HfSiO4 (I4_1/amd)", "r²SCAN": 5.02, "HSE06": 4.82, "rev-vdW-DF2": 4.95}, {"member": "MgAl2O4 (Fd-3m)", "r²SCAN": 4.99, "HSE06": 4.81, "rev-vdW-DF2": 4.9}, {"member": "SiO2 (P3_221)", "r²SCAN": 6.01, "HSE06": 5.94, "rev-vdW-DF2": 5.73}, {"member": "Al2O3 (R-3c)", "r²SCAN": 5.59, "HSE06": 5.44, "rev-vdW-DF2": 5.48}, {"member": "BeO (P6_3mc)", "r²SCAN": 6.71, "HSE06": 6.55, "rev-vdW-DF2": 6.7}], "agreement": {"margin": 0.1, "all methods": {"on_each_member's_sign": {"agree": 51, "disagree": 0}, "on_each_pair's_order": {"agree": 1145, "disagree": 15, "too_close_to_tell": 113}}, "r²SCAN against rev-vdW-DF2": {"on_each_member's_sign": {"agree": 50, "disagree": 0}, "on_each_pair's_order": {"agree": 1132, "disagree": 1, "too_close_to_tell": 92}, "mean_difference": -0.0044, "mean_absolute_difference_as_percent_of_the_mean_size": 2.4, "mean_absolute_difference_in_changes_between_members_as_percent_of_their_mean_size": 11.4}, "HSE06 against rev-vdW-DF2": {"on_each_member's_sign": {"agree": 49, "disagree": 0}, "on_each_pair's_order": {"agree": 1055, "disagree": 14, "too_close_to_tell": 107}, "mean_difference": -0.24, "mean_absolute_difference_as_percent_of_the_mean_size": 7.2, "mean_absolute_difference_in_changes_between_members_as_percent_of_their_mean_size": 20.9}}}]}